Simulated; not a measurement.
{"formula": "Zr2Ni", "space_group": "I4/mcm", "property": "sound speeds, the Debye temperature, and rough estimates of the thermal conductivity", "method": {"name": "Christoffel's equation for sound, starting from the crystal as relaxed in optB88-vdW", "program": "VASP 6.6.1", "run_in": "optB88-vdW", "by_quantity": ["Debye temperature, longitudinal speed of sound, transverse speed of sound: optB88-vdW, from the elastic constants"], "in_general": "The elastic constants, from strained cells in the ground state's own method, give the speeds and the Debye temperature. Cahill's model gives the conductivity of a glass, and Slack's formula a rough one for the crystal, with no scattering calculated and the anharmonicity guessed from Poisson's ratio. In our test on 51 measured crystals, with r²SCAN's elastic constants, Slack's was typically off by a factor of 2.6, either way. The ground state's own program gives the stresses. Our own scripts fit the elastic constants to them, and apply the published formulas."}, "values": {"longitudinal_sound_speed_of_a_polycrystal_in_km/s": 4.52, "shear_sound_speed_of_a_polycrystal_in_km/s": 1.62, "Debye_mean_of_the_sound_speeds_in_km/s": 1.81, "highest_sound_speed_in_any_direction_in_km/s": 4.76, "lowest_sound_speed_in_any_direction_in_km/s": 0.94, "acoustic_impedance_of_a_polycrystal_in_MRayl": 33.0, "Debye_temperature_from_the_elastic_constants_in_K": 204, "least_lattice_thermal_conductivity_at_300_K_by_Cahill's_model_in_W/(m_K)": 0.58, "lattice_thermal_conductivity_at_300_K_by_Slack's_formula_in_W/(m_K)": null}, "structure": {"cell": {"a": 6.482, "c": 5.214}, "sites": [["Zr", "8h", 0.1624, 0.6624, 0], ["Ni", "4a", 0, 0, 0.25]], "relaxed_in": "optB88-vdW", "starting_structure": "a measured one from the Crystallography Open Database"}, "notes_on_the_results": {"notes": ["Sound, from the elastic constants by VASP's optB88-vdW: in a polycrystal 4.52 km/s lengthwise and 1.62 in shear, from a bulk modulus of 123 GPa, a shear modulus of 19.2 GPa and a density of 7.31 g/cm³. Its acoustic impedance is 33.0 MRayl.", "The three waves' speeds in km/s are 4.76, 1.80 and 0.94 along a; 4.67, 1.80 and 1.80 along c. Over all directions they range from 0.94 to 4.76.", "Debye temperature: 204 K, from a mean speed of 1.81 km/s, which is over the single crystal's directions and weights the slowest waves most.", "Cahill's model gives 0.58 W/(m K) at 300 K for the conductivity that its lattice would have as a glass, which is roughly the least that it could have.", "In optB88-vdW it is a metal, whose electrons carry and scatter heat, so Slack's estimate is left out."]}, "run_times": {"this_calculation": ["The learned potential PET-OMat, finite-difference Hessian to precondition DFT's relaxation, 4 runs (6 atoms): 9 to 10 s each on 4 vCPUs (AMD EPYC), summing to 39 s.", "VASP, optB88-vdW relaxation in a fixed cell for the elastic constants, 4 runs (6 atoms, 13×13×13 k-mesh, 3 steps): 12 to 28 min each on 16 vCPUs (Intel Xeon), summing to 79 min.", "Together these used 21 vCPU-hours."]}}